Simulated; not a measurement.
{"formula": "LiCr(CO3)(SO4)", "space_group": "P2_1", "property": "refractive index and optical absorption", "method": {"name": "r²SCAN+U by independent particles, moved to HSE06's gap, without excitons, local fields, phonons or spin–orbit coupling", "program": "dft", "known_error": "We have no test on magnets, and in our tests on 54 other crystals with direct gaps over 1.2 eV, it missed the refractive index measured below the gap by 3% on average."}, "notes": ["In a magnet one shift for all transitions is crude, and those within an ion's own shell, which colour many such crystals, are missing.", "The onsets share the error of HSE06's gap. In our tests on 44 magnetic insulators of 3d metals, HSE06 missed the measured gap, mostly an edge of absorption, by 0.7 eV on average, and was usually too wide.", "The remaining notes are on the crystal's structure and ground state.", "In our tests on oxides, the gap in r²SCAN with a U missed measured ones by 0.5 eV on average, and was about as often too wide as too narrow.", "r²SCAN+U can choose the wrong magnetic order, or give one to a crystal that really has none."], "structure": {"cell": {"a": 5.13, "b": 6.281, "c": 9.356, "beta": 93.28}, "sites": [["Li", "2a", 0.2519, 0, 0.3753], ["Cr", "2a", 0.218, 0.658, 0.8483], ["C", "2a", 0.2772, 0.6943, 0.599], ["S", "2a", 0.2728, 0.1583, 0.9294], ["O", "2a", 0.0494, 0.6696, 0.6542], ["O", "2a", 0.129, 0.1569, 0.061], ["O", "2a", 0.2024, 0.344, 0.8387], ["O", "2a", 0.2077, 0.9726, 0.8391], ["O", "2a", 0.3115, 0.7458, 0.4749], ["O", "2a", 0.4434, 0.6619, 0.0302], ["O", "2a", 0.4674, 0.6616, 0.6976]], "relaxed_in": "r²SCAN+U (U = 1 eV on Cr)", "starting_structure": "a calculated one from the Materials Project"}, "values": {"refractive_index_at_long_wavelengths": 1.59, "electronic_permittivity": 2.51, "refractive_index_at_589_nm": 1.6, "refractive_index_at_589_nm_by_polarisation": {"along b": 1.55, "nearly perpendicular to the bc plane": 1.58, "at 7° from c": 1.69}, "birefringence_at_long_wavelengths": 0.13, "birefringence_at_589_nm": 0.14, "abbe_number": 44, "onset_of_direct_absorption_at_1_per_μm_eV": 4.95, "onset_above_band_gap_eV": 0.12, "onset_of_direct_absorption_at_10_per_μm_eV": 5.75, "direct_absorption_at_589_nm_per_μm": 0, "efficiency_of_an_ideal_solar_cell_0.5_μm_thick_by_direct_absorption_percent": 0.0}, "ground_state": {"method": "r²SCAN+U", "program": "dft", "energy_above_hull_meV_per_atom": 64, "magnetic_order": "antiferromagnetic"}, "notes_on_the_results": {"notes": ["Every transition is moved up by 1.57 eV, which makes the least direct gap 4.83 eV, as in HSE06. That is also its band gap.", "The transition across r²SCAN+U's least direct gap, at Γ, is forbidden or nearly so: its Kane energy 2|p|²/m is under 0.01 eV. No transition at that point up to 3.0 eV higher has a mean Kane energy of 1 eV.", "Some polarisation reaches 1 per μm at 4.94 eV, and at 5.39 eV all of them do, a spread of 0.45 eV. The first polarisation lies along b and the last at 31° from c, 90° apart. In between, the strongest absorption falls back to 1.5 per μm, at 5.28 eV.", "Up to 12 eV, the mean ε₂, smoothed by 0.1 eV, has 5 peaks, of which the lowest in energy and the most prominent are 1.8 at 5.9 eV, 2.7 at 7.4 eV, 1.5 at 8.2 eV and 2.8 at 9.8 eV."]}, "run_times": {"this_property": ["HSE06 single point with band energies (22 atoms, 16 k-points, bands at 4 k-points, spin-polarised): 50 s on 16 vCPUs (Intel Xeon).", "r²SCAN+U single point with independent-particle optics (22 atoms, 120 k-points, 30-point k-mesh for the optics, 145 bands, k·p interpolation between the k-points, spin-polarised): 95 s on 16 vCPUs (Intel Xeon).", "r²SCAN+U single point with independent-particle optics (22 atoms, 120 k-points, 1 k-point for the optics, 45 empty bands, spin-polarised): 2.0 min on 16 vCPUs (Intel Xeon).", "Together these used 71 vCPU-minutes."]}}